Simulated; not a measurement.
{"formula": "Ca2Hf7O16", "space_group": "R-3", "property": "point defect", "of": {"defect": "Li on Ca's site"}, "method": {"name": "DD-RSH-CAM supercell at one k-point, with the atoms held where r²SCAN left them after a search in PBEsol, and corrected for its size", "program": "VASP 6.6.1, with our DFT code for the band gap and the permittivities, and pydefect 0.10.1 for the correction", "known_error": "Four deep acceptors' levels were 0.4 to 1.2 eV deeper than measured."}, "notes": ["Charges from +3 to −1 were calculated, in a supercell of 75 atoms whose images lie 9.5 Å apart. There, at one mean-value k-point, away from Γ, VASP relaxed 20 defect structures with PBEsol, and then, with r²SCAN, the best at each charge that the defect held. A relaxation stops, often at its first step in the second functional, once it is predicted to gain under 4 meV more in the first or 8 meV in the second, and that gain is counted. One that runs out of steps may have up to 50 meV left. The size correction (after Kumagai and Oba) uses a static permittivity of 18.3 to 18.9 by axis.", "This Li has no valence electron left to give once the defect's charge is −1, so at +1 the further holes are on the host's atoms. Only the nearest neighbours are listed, so longer bonds may be left out.", "The remaining notes are on the crystal's structure and ground state.", "The gap in r²SCAN is typically 20 to 30% too narrow, by our tests."], "caution": "Some of these results are doubtful; see the notes after them.", "structure": {"cell": {"a": 6.327, "c": 26.355}, "sites": [["Ca", "6c", 0, 0, 0.3333], ["Hf", "3a", 0, 0, 0], ["Hf", "18f", 0.0016, 0.3725, 0.8859], ["O", "6c", 0, 0, 0.238], ["O", "6c", 0, 0, 0.4263], ["O", "18f", 0.0076, 0.2882, 0.9596], ["O", "18f", 0.0135, 0.2876, 0.1361]], "relaxed_in": "r²SCAN", "starting_structure": "a calculated one from the Materials Project"}, "values": {"host_band_gap_eV": 7.1, "stable_charges": [2, 1, -1], "transition_levels": [{"charges": "+2/+1", "above_valence_band_eV": 1.79, "below_conduction_band_eV": 5.31}, {"charges": "+1/-1", "above_valence_band_eV": 2.1, "below_conduction_band_eV": 5.0}]}, "ground_state": {"method": "r²SCAN", "program": "our DFT code", "energy_above_hull_meV_per_atom": 3, "magnetic_order": "none"}, "notes_on_the_results": {"notes": ["VASP then ran DD-RSH-CAM on five of the defect's structures and on the perfect cell, with the atoms held. Those are the states that were stable in r²SCAN or might become so, and the hybrid hasn't tested any other charge. The valence-band top is the perfect cell's highest level, moved by r²SCAN's step from its k-point to the true top, and the gap of 7.1 eV is DD-RSH-CAM's by our DFT code. These values leave out spin–orbit coupling, which hardly changes the ground state's gap. DD-RSH-CAM's share of exact exchange falls from 100% at short range to 24% at long range, which is the inverse of the crystal's electronic permittivity, and is half way between at 0.3 Å. Where a band edge is made of d levels whose shell isn't full, DD-RSH-CAM's gap can be far too wide: by 1 to 3 eV in the monoxides from MnO to NiO (Liu et al., 2020, J. Phys.: Condens. Matter 32, 015502). In our tests it is 0.7 eV too wide in TiO₂, whose shell is empty, and in LiCoO₂, whose cobalt has no moment, it is 6.5 eV where HSE06 gives 4.2.", "As the Fermi level rises through the gap, the defect's charge goes from +2 to +1, then −1. (+2/+1) lies 1.79 eV above the valence-band top and 5.31 eV below the conduction-band bottom. (+1/−1) lies 2.10 eV above the valence-band top and 5.00 eV below the conduction-band bottom. It takes more than one electron at once (negative U), and there the charge 0 lies 0.33 eV higher.", "Counting from the valence-band top, the study from r²SCAN's energies, in HSE06's gap of 6.0 eV, has (+2/+1) at 0.84 eV; (+1/−1) at 1.08 eV. That puts (+2/+1) 5.14 eV and (+1/−1) 4.90 eV below HSE06's conduction-band bottom.", "At a charge of −1, it has 4 O at 2.09 to 2.46 Å, where Ca had 8 O at 2.45 to 2.55 Å (of which 4 O are now 2.95 to 3.25 Å away), and lies 0.7 Å off the site. At a charge of +1, it has 4 O at 2.00 to 2.39 Å, where Ca had 8 O at 2.45 to 2.55 Å (of which 4 O are now 2.76 to 3.13 Å away), and lies 0.5 Å off the site, and one O atom has moved 1.8 Å off its site, and two O have formed a bond of 1.51 Å. At a charge of +2, with one unpaired electron and 92% of the atoms' spin on two O, it has 6 O at 2.01 to 2.75 Å, where Ca had 8 O at 2.45 to 2.55 Å (of which 2 O are now 3.02 Å away), and lies 0.6 Å off the site, and one O atom has moved 1.7 Å off its site, and two O have formed a bond of 1.36 Å.", "At a charge of +2, DD-RSH-CAM leaves a force of 2.6 eV/Å, net of any in the perfect cell, on an atom, so that state might gain up to some tenths of an eV by relaxing."]}, "run_times": {"this_property": ["Our DFT code, r²SCAN DFPT permittivity and Born charges with their ground state (25 atoms, 32 k-points, further k-points of its own for the field's response): 31 s on 16 vCPUs (Intel Xeon).", "Our DFT code, RPA@r²SCAN dielectric matrix at one q-point with its ground state (25 atoms, 4 k-points, 1,271 empty bands, 150 eV screening cutoff): 51 s on 16 vCPUs (AMD EPYC).", "Our DFT code, DD-RSH-CAM single point (25 atoms, 25 k-points): 64 s on 16 vCPUs (AMD EPYC).", "Our DFT code, DD-RSH-CAM's screened stand-in single point with band energies (25 atoms, 25 k-points, bands at 2 k-points): 2.2 min on 16 vCPUs (AMD EPYC).", "Our DFT code, r²SCAN single point (25 atoms, 32 k-points): 12 s on 4 vCPUs (Intel Xeon 6975P-C).", "Our DFT code, HSE06 single point with band energies (25 atoms, 25 k-points, bands at 2 k-points): 86 s on 16 vCPUs (AMD EPYC).", "Our DFT code, r²SCAN single point with band energies (25 atoms, 81 k-points, bands at 4 k-points): 24 s on 4 vCPUs (Intel Xeon 6975P-C).", "Our DFT code, r²SCAN DFPT Γ-point phonons, permittivity and Born charges with their ground state (25 atoms, 32 k-points, further k-points of its own for the field's response): 3.0 min on 4 vCPUs (AMD EPYC 9R45).", "pydefect, finite-size charge corrections, 35 runs: 2 to 4 s each on 4 vCPUs, summing to 86 s.", "Its runs, timed or not, include those on the perfect crystal, and the semilocal search for the defect's structures."]}}